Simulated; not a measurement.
{"formula": "YAgZrS4", "space_group": "Imma", "property": "electronic permittivity and Born charges", "method": {"name": "HSE06 perturbation theory, with the ions held, on the structure from r²SCAN", "program": "dft", "known_error": "In our tests of HSE06 on 19 crystals without moments, the electronic permittivity was typically 2% from the measured one, and at worst 35% too low."}, "notes": ["The indices and the reflectance, at normal incidence, hold well below the gap and above the vibrations, and the polarisability is by Clausius and Mossotti's relation. A single permittivity is a mean over directions, and the single index and the reflectance follow from the mean electronic permittivity. The principal indices are listed lowest first, and the birefringence is their spread.", "Tensors have x along a and y in the plane of a and b, and a Born tensor is that of the atom at its site's listed position, with a row for each direction of the field. An element's sites are numbered in the structure's order.", "The structure's stability wasn't tested in HSE06.", "The remaining notes are on the crystal's structure and ground state.", "r²SCAN puts Cu's and Ag's filled d levels too high, so such a compound's gap is typically 0.6 to 1.1 eV too narrow, and can close."], "caution": "Some of these results are doubtful; see the notes after them.", "structure": {"cell": {"a": 7.612, "b": 7.895, "c": 11.025}, "sites": [["Ag", "4e", 0, 0.25, 0.6283], ["Y", "4a", 0, 0, 0], ["Zr", "4c", 0.25, 0.25, 0.25], ["S", "8h", 0, 0.0256, 0.2485], ["S", "8i", 0.243, 0.25, 0.0181]], "relaxed_in": "r²SCAN", "starting_structure": "a calculated one from the Alexandria database"}, "values": {"electronic_permittivity": 6.53, "refractive_index": 2.56, "principal_refractive_indices": [2.495, 2.572, 2.597], "birefringence": 0.101, "reflectance_below_the_gap": 0.191, "electronic_polarisability_Å3_per_formula_unit": 25.6, "electronic_permittivity_tensor": [[6.74, 0, 0], [0, 6.23, 0], [0, 0, 6.61]], "born_charges_e": [{"site": "Ag", "mean": 1.19, "tensor": [[1.05, 0, 0], [0, 1.33, 0], [0, 0, 1.2]]}, {"site": "Y", "mean": 3.64, "tensor": [[3.16, 0, 0], [0, 4.19, 1.52], [0, 1.92, 3.57]]}, {"site": "Zr", "mean": 5.28, "tensor": [[6.7, 0, 0.82], [0, 3.69, 0], [0.51, 0, 5.45]]}, {"site": "S1", "mean": -2.58, "tensor": [[-3.35, 0, 0], [0, -2.45, -0.32], [0, -0.09, -1.95]]}, {"site": "S2", "mean": -2.48, "tensor": [[-2.11, 0, -0.19], [0, -2.15, 0], [-0.45, 0, -3.17]]}]}, "ground_state": {"method": "r²SCAN", "program": "dft", "energy_above_hull_meV_per_atom": 0, "magnetic_order": "none"}, "notes_on_the_results": {"notes": ["Where the gap without exact exchange is narrow or closed, as it is here, HSE06's electronic permittivity can be far off."]}, "run_times": {"this_property": ["HSE06 single point (14 atoms, 3×3×3 k-mesh): 21 s on 16 vCPUs (Intel Xeon).", "HSE06 DFPT permittivity and Born charges with their ground state (14 atoms, 3×3×3 k-mesh, 6×6×6 k-mesh for the field's response in a reduced basis, 2×2×2 k-mesh for the exact exchange in that response): 32 min on 32 vCPUs (Intel Xeon).", "Together these used 17 vCPU-hours."]}}